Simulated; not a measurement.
{"formula": "Ac2PuO6", "space_group": "Pnnm", "property": "relaxed structure and formation energy", "method": {"name": "r²SCAN", "program": "dft", "known_error": "On compounds of Pa to Cm in our tests, with or without rVV10, it missed over 50 measured formation enthalpies by 0.07 to 0.08 eV per atom and 147 volumes by 2.2% on average."}, "notes": ["A learned potential took the relaxation's first steps, and DFT finished it. No distortion of lower symmetry was looked for, except any that an order of spins or orbitals brings, so the crystal may be unstable against one.", "The values with spin–orbit coupling rest on a further run, with no atom moved and the spins started along c. All the others leave it out. With Pa to Cm we haven't tested the coupling's effect on the formation energy against measurement, and it can differ much between functionals and between programs.", "The hull is built from a list of measured and predicted phases of these elements, in the same method. Most of those were relaxed by a learned potential and then loosely by DFT, which in a few left the potential's cell as it was.", "In our tests the cohesive energies of Th to Cm missed by up to 1 eV per atom.", "The density takes Pu's mass number as 244.", "A label such as O1 counts that element's sites, in the structure's order.", "The formation energy is relative to fcc Ac, distorted δ-Pu (not its usual form, antiferromagnetic in r²SCAN, unlike the real metal) and O₂ molecules.", "Our list of phases has no other structure of this formula, so none was compared.", "A partly filled 5f shell has several states in r²SCAN, and a calculation can end in one that is up to 0.1 eV per atom above the lowest, with another gap and another ranking of the magnetic orders.", "The moments on plutonium are the spins alone, without the orbital moment, which opposes the spin and is usually as large or larger. The real moments on plutonium, and their order, may be quite different, or they may vanish.", "Actinium and plutonium have no stable isotopes, so this crystal is radioactive.", "r²SCAN can choose the wrong magnetic order, or give one to a crystal that really has none."], "caution": "Some of these results are doubtful; see the notes after them.", "values": {"formation_energy_eV_per_atom": -3.262, "energy_above_hull_meV_per_atom": 57, "cohesive_energy_eV_per_atom": 6.3, "band_gap_eV": 0.91, "gap_is_direct": true, "least_direct_gap_eV": 0.91, "density_g_per_cm3": 7.31, "volume_Å3_per_atom": 20.03, "magnetic_order": "ferromagnetic", "kind_of_order_is_decided_in_this_method": false, "net_moment_μB_per_formula_unit": 2.0, "formation_energy_with_spin_orbit_eV_per_atom": -3.316, "band_gap_with_spin_orbit_eV": 0.84, "dimensions_of_bonding": 3, "is_polar": false, "nearest_neighbours_Å": {"Pu–O": 1.97, "Ac–O": 2.43}, "neighbours": {"Ac": "6 O (2 at 2.43, 2 at 2.50 and 2 at 2.69 Å)", "Pu": "6 O (2 at 1.97 and 4 at 2.12 Å) [PuO₆ octahedron, angles 85 to 95°]", "O1": "1 Pu at 1.97 Å and 2 Ac at 2.69 Å", "O2": "1 Pu at 2.12 Å and 2 Ac at 2.43 and 2.50 Å"}, "shortest_distances_of_other_pairs_Å": {"Ac–Pu": 3.7}, "lowest_mixture_of_other_formulas": [{"formula": "Ac3PuO7", "space_group": "Cmcm", "share_of_atoms": 0.611, "formation_energy_eV_per_atom": -3.562, "structure_is_from": "Alexandria"}, {"formula": "AcPuO4", "space_group": "C2/c", "share_of_atoms": 0.333, "formation_energy_eV_per_atom": -3.421, "structure_is_from": "our own calculations"}, {"formula": "O2", "space_group": "C2/m", "share_of_atoms": 0.056, "formation_energy_eV_per_atom": -0.028, "structure_is_from": "the Materials Project"}], "energy_above_that_mixture_meV_per_atom": 57}, "structure": {"cell": {"a": 6.066, "b": 6.174, "c": 9.627}, "sites": [["Ac", "4e", 0, 0, 0.2803], ["Pu", "2c", 0, 0.5, 0], ["O", "4g", 0.2801, 0.3395, 0], ["O", "8h", 0.151, 0.6907, 0.1561]], "relaxed_in": "r²SCAN", "before_relaxation": {"source": "a calculated one from the Alexandria database", "space_group": "Pnnm", "cell": {"a": 6.094, "b": 6.18, "c": 9.689}, "sites": [["Ac", "4e", 0, 0, 0.2835], ["Pu", "2c", 0, 0.5, 0], ["O", "4g", 0.2849, 0.3405, 0], ["O", "8h", 0.1481, 0.6912, 0.1564]]}}, "notes_on_the_results": {"notes": ["The lowest orders that were compared lie within 1 meV per magnetic atom of each other, so in this method the crystal would order only below about 10 K, if at all, unless other pairs of spins couple more strongly.", "Through its 6 O, Ac shares edges with 1 Ac and 2 Pu, and corners with 4 Ac (Ac–O–Ac 125°) and 2 Pu. Through its 6 O, Pu shares edges with 4 Ac, and corners with 4 Ac.", "The relaxed crystal is itself among the listed phases, one from Alexandria.", "The magnetic order is undecided, since the lowest states are too close to rank with confidence.", "The gap depends on the order: in r²SCAN and on the same k-points, another state, with opposed spins and no net moment, has a gap that is 0.18 eV wider.", "The band gap is direct, at the zone-boundary point k = (0.5, 0, 0.5). Both edges of the gap belong to the majority spin. The valence bands are as high at a point near k = (0.44, 0, 0), to within 0.01 eV. r²SCAN puts the filled 5f levels of plutonium too high and the empty ones too low, so the real gap may be much wider than r²SCAN's, as it was by 1.5 to 2 eV in our tests of three dioxides. Here k is in the reciprocal axes of the conventional cell."]}, "run_times": {"relaxation_and_ground_state": ["The learned potential PET-OMat, first guess at the structure, which DFT may not use (18 atoms): 11 s on 4 vCPUs (AMD EPYC).", "r²SCAN single point, 3 runs (18 atoms): from 23 s (75 k-points, light settings) to 2.1 min (64 k-points, spin-polarised, light settings) on 4 vCPUs, summing to 4.6 min.", "r²SCAN single point, 18 runs (spin-polarised): from 31 s (18 atoms, 72 k-points, light settings) to 2.9 min (36 atoms, 36 k-points, light settings) on 16 vCPUs, summing to 22 min.", "r²SCAN relaxation (18 atoms, 75 k-points, spin-polarised, 8 steps): 2.6 min on 16 vCPUs (AMD EPYC).", "r²SCAN single point with band energies, 3 runs (18 atoms, spin-polarised): from 29 s (36 k-points, bands at 15 k-points) to 71 s (108 k-points, bands at 93 k-points) on 16 vCPUs (AMD EPYC), summing to 2.5 min.", "r²SCAN+SOC single point with band energies (18 atoms, 36 k-points, bands at 15 k-points): 2.8 min on 16 vCPUs (AMD EPYC).", "Together these used 8.3 vCPU-hours."]}}